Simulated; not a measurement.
{"formula": "CuBSeS", "space_group": "I2_12_12_1", "property": "lattice thermal conductivity", "of": {"temperature_K": 300}, "method": {"name": "the phonons' Boltzmann equation with three-phonon, four-phonon and isotope scattering, and wave-like tunnelling between branches, on forces from r²SCAN", "program": "The DFT code, phono3py 4.13 and FourPhonon 1.3, with our own scripts for the force constants", "known_error": "In our test of r²SCAN near 300 K on 44 crystals that are bonded in three dimensions, it lay typically 13% above single crystals' measured values and 50% above polycrystals', and one in ten was off by a factor of 2."}, "notes": ["Se and S are ordered here on sites with like surroundings, over which a real sample may mix them at random. The conductivity is the ordered model's. Scattering by disorder is left out, so the disordered alloy's may be several times lower, above all where it mixes unlike masses.", "The conductivity is a mean over directions, for the perfect lattice as it is at 0 K, whether or not that survives to this temperature.", "The force constants were fitted to the forces in 178 randomly displaced supercells, with Born charges found by perturbation theory with r²SCAN.", "The strongest bonds set the cubic forces' share, which says little of a loosely held atom.", "The carriers' medians are weighted by the heat that each mode carries, and that of the free path needn't be the product of the other two. These medians follow whichever modes still carry the heat, so more scattering can raise them.", "Branches are counted from the lowest at each wavevector.", "The phonons' mesh has 1,210 wavevectors, and a listed mode's share of the heat is that of all its equivalent wavevectors together. The modes nearest Γ also stand for the longer waves that the mesh misses, so their shares, and those of the lowest frequencies, depend on the mesh.", "Tunnelling between branches is in the conductivity, and is left out of the shares of the heat and of the medians.", "Wavevectors q are in the reciprocal axes of the conventional cell.", "The remaining notes are on the crystal's structure and ground state.", "r²SCAN puts Cu's and Ag's filled d levels too high, so such a compound's gap is typically 0.6 to 1.1 eV too narrow, and can close."], "structure": {"cell": {"a": 5.032, "b": 5.237, "c": 9.355}, "sites": [["Cu", "4c", 0, 0.25, 0.1079], ["B", "4c", 0, 0.25, 0.6181], ["Se", "4a", 0.2905, 0, 0.25], ["S", "4b", 0.25, 0.5593, 0]], "relaxed_in": "r²SCAN", "starting_structure": "a calculated one from the Open Quantum Materials Database"}, "values": {"conductivity_W_per_m_K": 6.9, "conductivity_by_axis_W_per_m_K": {"a": 6.2, "b": 6.5, "c": 8.0}, "isotopically_pure_conductivity_W_per_m_K": 7.0, "conductivity_in_100_nm_grains_W_per_m_K": 3.2, "conductivity_by_axis_within_one_100_nm_grain_W_per_m_K": {"a": 3.0, "b": 3.3, "c": 3.2}, "frequency_below_which_heat_is_carried_in_100_nm_grains_cm-1": {"50%": 63, "90%": 161}, "percent_of_heat_by_the_lowest_three_branches_in_100_nm_grains": 83, "lattice_thermal_diffusivity_mm2_per_s": 3.1, "isochoric_heat_capacity_MJ_per_m3_K": 2.21, "heat_carriers": {"median_free_path_nm": 120, "median_speed_km_per_s": 3.1, "median_lifetime_ps": 33, "percent_of_heat_capacity_that_carries_half_the_heat": 0.32}, "frequency_below_which_heat_is_carried_cm-1": {"50%": 48, "90%": 84}, "percent_of_heat_by_frequency_cm-1": {"0 to 40": 43, "40 to 60": 28, "60 to 80": 18, "80 to 100": 5, "100 to 120": 2, "120 to 140": 0, "over 140": 5}, "percent_of_heat_by_branch": {"1": 35, "2": 31, "3": 26, "4": 2, "5": 1, "6": 1, "7 to 24": 5}, "modes_that_carry_the_most_heat": [{"branch": 3, "at": "q = (0, 0, 1/5)", "equivalent_wavevectors": 2, "frequency_cm-1": 39, "speed_km_per_s": 5.3, "lifetime_ps": 140, "percent_of_heat": 6.8}, {"branch": 3, "at": "q = (1/11, 0, 0)", "equivalent_wavevectors": 2, "frequency_cm-1": 34, "speed_km_per_s": 5.4, "lifetime_ps": 96, "percent_of_heat": 4.0}, {"branch": 2, "at": "q = (0, 0, 1/5)", "equivalent_wavevectors": 2, "frequency_cm-1": 28, "speed_km_per_s": 3.8, "lifetime_ps": 130, "percent_of_heat": 3.4}, {"branch": 1, "at": "q = (1/11, 0, 1/5)", "equivalent_wavevectors": 4, "frequency_cm-1": 26, "speed_km_per_s": 2.8, "lifetime_ps": 130, "percent_of_heat": 3.0}, {"branch": 3, "at": "q = (0, 1/11, 0)", "equivalent_wavevectors": 2, "frequency_cm-1": 34, "speed_km_per_s": 5.8, "lifetime_ps": 64, "percent_of_heat": 2.8}, {"branch": 3, "at": "q = (0, 1/11, 1/5)", "equivalent_wavevectors": 4, "frequency_cm-1": 56, "speed_km_per_s": 5.4, "lifetime_ps": 34, "percent_of_heat": 2.7}, {"branch": 3, "at": "q = (1/11, 1/11, 0)", "equivalent_wavevectors": 4, "frequency_cm-1": 52, "speed_km_per_s": 5.9, "lifetime_ps": 32, "percent_of_heat": 2.7}, {"branch": 1, "at": "q = (1/11, 1/11, 0)", "equivalent_wavevectors": 4, "frequency_cm-1": 24, "speed_km_per_s": 2.8, "lifetime_ps": 140, "percent_of_heat": 2.6}], "heat_capacity_weighted_anharmonic_linewidth_percent_of_frequency": 1.9, "cubic_forces_at_classical_thermal_displacements_percent_of_harmonic": 16, "four_phonon_percent_of_heat_carrying_phonons_scattering": 7, "tunnelling_percent_of_conductivity": 2}, "ground_state": {"method": "r²SCAN", "program": "dft", "energy_above_hull_meV_per_atom": 37, "magnetic_order": "none"}, "notes_on_the_results": {"notes": ["The conductivity would be 7% higher without four-phonon scattering, and unchanged in the relaxation-time approximation.", "Our own correction for the longest sound waves, which phono3py's mesh samples poorly, gives 19% of the conductivity.", "The grains' walls are taken to scatter every phonon. The conductivity in grains includes 0.15 W/(m K) of tunnelling, which was calculated again with the walls' scattering added to the modes' widths. The values by axis within one grain include tunnelling.", "By the fitted force constants, the lowest optical mode at Γ is 76 cm⁻¹, with 71% of its kinetic energy on Cu and 21% on Se; and the lowest mode of the waves that double the cell, at q = (1/2, 0, 1/2), is 75 cm⁻¹, with 50% of its kinetic energy on Cu and 39% on Se. A mode can be low because its atoms are heavy, so these shares needn't show which atom is held most loosely.", "A separate calculation of its harmonic spectrum, by frozen waves, found no imaginary mode at its own wavevectors."]}, "run_times": {"this_property": ["Drawing of randomly displaced supercells: 1 s on 4 vCPUs (AMD EPYC).", "r²SCAN single point, 62 runs (40 atoms): from 8 s (12 k-points) to 17 s (24 k-points) on 16 vCPUs (AMD EPYC), summing to 11 min.", "r²SCAN single point, 120 runs: from 14 s (24 atoms, 16 k-points) to 59 s (32 atoms, 18 k-points) on 4 vCPUs, summing to 47 min.", "r²SCAN DFPT permittivity and Born charges with their ground state (8 atoms, 128 k-points, further k-points of its own for the field's response): 19 s on 16 vCPUs (AMD EPYC).", "phono3py and FourPhonon, phonon Boltzmann transport with three-phonon scattering and randomly sampled four-phonon processes, after a fit of force constants to given forces (8 atoms, 1,210 three-phonon q-points): 3.1 min on 16 vCPUs (AMD EPYC).", "Together these used 7.0 vCPU-hours."]}}